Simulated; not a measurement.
{"formula": "Ca2Ir2In3Al", "space_group": "Cm", "property": "plasma frequency and Fermi velocity", "method": {"name": "r²SCAN", "program": "The DFT code and BoltzTraP2 26.3.1", "known_error": "In our tests on 28 metals, its plasma frequencies missed the measured ones by 13% in the median and were mostly too high, most of all in the magnets Fe and FeSn, at 1.7 and 2.6 times the measured."}, "notes": ["BoltzTraP2 interpolated the bands from 2561 irreducible k-points. The sums over the Fermi surface are at 300 K, without spin–orbit coupling. The plasma frequency is Drude's, unscreened. All electrons are taken to have one mean free path λ, which isn't calculated. Correlations that make electrons heavier are left out."], "values": {"plasma_frequency_eV": 4.26, "rms_fermi_velocity_1e5_m_per_s": 5.68, "resistivity_times_mean_free_path_1e-16_ohm_m2": 16.1, "lowest_plasma_frequency_eV": 2.8, "highest_plasma_frequency_eV": 4.96, "resistivity_times_mean_free_path_along_best_axis_1e-16_ohm_m2": 11.5, "resistivity_times_mean_free_path_along_worst_axis_1e-16_ohm_m2": 34.1}, "structure": {"cell": {"a": 10.558, "b": 4.201, "c": 7.814, "beta": 90.38}, "sites": [["Ca", "2a", 0, 0, 0], ["Ca", "2a", 0.1275, 0, 0.5202], ["Ir", "2a", 0.2745, 0, 0.9866], ["Ir", "2a", 0.8372, 0, 0.5115], ["In", "2a", 0.4091, 0, 0.3017], ["In", "2a", 0.4213, 0, 0.7027], ["In", "2a", 0.7042, 0, 0.2014], ["Al", "2a", 0.7317, 0, 0.8108]], "relaxed_in": "r²SCAN", "starting_structure": "a calculated one from the Open Quantum Materials Database"}, "ground_state": {"method": "r²SCAN", "program": "dft", "energy_above_hull_meV_per_atom": 99, "magnetic_order": "none"}, "notes_on_the_results": {"notes": ["The plasma frequency is 4.96 eV along b, 4.69 normal to the ab plane and 2.80 along a, with a root mean square of 4.26. On their own k-mesh, these sums have 0.47 states per eV and atom at the Fermi level.", "The resistivity times λ is 11.5 × 10⁻¹⁶ Ω m² along b, 14.4 along c and 34.1 along a, with a harmonic mean of 16.1."]}, "run_times": {"this_property": ["r²SCAN single point with band energies, 8 runs (8 atoms, 288 k-points): from 14 s (bands at 124 k-points) to 46 s (bands at 1,280 k-points) on 16 vCPUs (AMD EPYC), summing to 3.4 min.", "BoltzTraP2, band interpolation and Boltzmann transport, 4 runs (8 atoms, 6 bands): from 4 s (124 irreducible k-points) to 30 s (2,561 irreducible k-points) on 4 vCPUs (AMD EPYC), summing to 45 s.", "Together these used 58 vCPU-minutes."]}}